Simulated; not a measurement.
{"formula": "K2Ga2Se3", "space_group": "C2/m", "property": "orbital make-up of the electronic states", "method": {"name": "r²SCAN+rVV10, with Löwdin's projections of the states", "program": "our DFT code", "known_error": "In our tests on 61 crystals, our DFT code and VASP agreed within 0.05 eV on a centre and 1 point on a share nine times in ten, but another choice of orbitals often changes a share by 10 to 60% of itself, and typically moves a centre by 0.1 eV, or by 0.3 for an early metal's d and 0.7 for a metal's p."}, "notes": ["Our DFT code projects the states on free atoms' orbitals, made orthogonal by Löwdin's method, and our own script averages over energy, so counts and shares are approximate.", "A shell's centre is the mean energy of the middle 80% of its filled states, over all its element's atoms, and its marks are the means around their 10% and 90% points. Its count includes its share of the bonds, so a formally empty shell has one too.", "Energies are from the valence-band top, and states are counted down to −17 eV. A shell may have gaps between its marks, so its centre is a mean and needn't be a level. Weight in a distant band can pull a mark far out, and the centre too.", "The shares of the highest filled and the lowest empty state are means over any states that are degenerate with them. Those within 0.3 eV can differ, since a flatter band nearby can outweigh that state.", "The rest of the states lies in shells that aren't named, such as most elements' outer s, or in no orbital, as between the atoms. At the lowest empty state it is so large that the named shells are a poor description. Most metals' empty p shells aren't projected on, so their neighbours' counts and shares take in part of that weight.", "These states are calculated without spin–orbit coupling, which would split Se 4p.", "The remaining notes are on the crystal's structure and ground state.", "The gap in r²SCAN+rVV10 is typically 20 to 30% too narrow, by our tests."], "values": {"filled_shells": {"K 3p": {"electrons_per_atom": 6.0, "centre_eV": -13.86, "lower_mark_eV": -14.2, "upper_mark_eV": -13.3}, "Ga 4s": {"electrons_per_atom": 1.1, "centre_eV": -6.45, "lower_mark_eV": -11.7, "upper_mark_eV": -2.7}, "Ga 4p": {"electrons_per_atom": 1.8, "centre_eV": null, "lower_mark_eV": null, "upper_mark_eV": -1.1}, "Se 4p": {"electrons_per_atom": 4.8, "centre_eV": -2.25, "lower_mark_eV": -4.9, "upper_mark_eV": -1.0}}, "shares_within_0.3_eV_of_the_valence_band_top_percent": {"Se 4p": 70, "Ga 4p": 15, "Ga 4s": 9, "the rest": 6}, "shares_within_0.3_eV_of_the_conduction_band_bottom_percent": {"Ga 4s": 30, "Se 4p": 28, "Ga 4p": 6, "the rest": 37}, "shares_of_the_highest_filled_state_percent": {"Se 4p": 74, "Ga 4s": 12, "Ga 4p": 10, "the rest": 4}, "shares_of_the_lowest_empty_state_percent": {"Ga 4s": 29, "Se 4p": 23, "Ga 4p": 5, "the rest": 44}}, "structure": {"cell": {"a": 7.063, "b": 12.217, "c": 9.221, "beta": 104.64}, "sites": [["K", "2a", 0, 0, 0], ["K", "2d", 0, 0.5, 0.5], ["K", "4g", 0, 0.345, 0], ["Ga", "8j", 0.0446, 0.1683, 0.636], ["Se", "4i", 0.2242, 0, 0.7409], ["Se", "8j", 0.2379, 0.1784, 0.2511]], "relaxed_in": "r²SCAN+rVV10", "starting_structure": "a calculated one from the Open Quantum Materials Database"}, "ground_state": {"method": "r²SCAN+rVV10", "program": "our DFT code", "energy_above_hull_meV_per_atom": 0, "magnetic_order": "none"}, "notes_on_the_results": {"notes": ["Part of Ga 4p lies far down, among the s bands, which pull its lower mark down to −12.6 eV, and can pull its centre too, which comes out at −4.48 eV, so neither is given as a value.", "The highest energy at which K 3p holds most of the states is −13.43 eV, with no empty range between that and the next filled states."]}, "run_times": {"this_property": ["Our DFT code, r²SCAN+rVV10 single point with density of states (14 atoms, 75 k-points, 700-point k-mesh for the density of states): 67 s on 16 vCPUs (Intel Xeon)."]}}